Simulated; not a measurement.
{"series": "the reactions of one O vacancy (at O198, a vacancy of O) in a stack of amorphous Al₂O₃ on SnO(001), by the reagent", "what_changes": "the reagent", "about": "These values are gathered from the members' own records, and the series may have further members that aren't given here. A pair of members is compared in the methods that have both. The methods disagree on it if two put it in opposite orders, each by more than any stated margin, and it's otherwise too close to tell if one is within that margin. Signs are counted likewise. A percentage is null where the mean size is within the margin. Agreement between methods doesn't show that they're right.", "quantities": [{"quantity": "the barrier from the start, in eV", "methods_and_checks": [{"for": ["H that leaves"], "about": "Plane-wave PAW DFT, with waves that fade out about a cutoff of 510 eV and end at 561, the one k-point (¼, ¼, ¼) and 0.01 eV of Gaussian smearing. A learned potential proposed each route, and r²SCAN and HSE06 each relaxed its ends and its elastic band, unless a member's note says otherwise. The other hybrids are single points on HSE06's path, and the other functionals on r²SCAN's. Each member has its own lowest route, so the partner atoms can differ, as well as what the series changes. A route has a start and an end. Each is this route's own local minimum, with the reactants or the products side by side, and their lowest form can lie well under it. In this stack r²SCAN has rVV10 and HSE06 has D3(BJ), and the others have no dispersion. Against 10 measured activation energies of H₂'s reaction with dangling bonds and of the H's loss, with zero-point terms, HSE06 was 0.35 eV off on average (16% of their size). That missed our marks, but beat predicting no change between like cases. The others' mean misses were: HISS 0.36 eV (17%), r²SCAN 0.39 eV (18%). At the Si and Ge of a channel, its barriers counted from H₂ in the gas were on average 0.33 eV too low (21%), and its energies to free an H atom 0.48 eV too high (18%). Some of the measured barriers count from H₂ dissolved in the oxide, which could move that first error by 0.1 eV (6%) either way. Those are all in Si, SiGe, SiC or SiO₂, and no other material's, passivant's or step's energy was checked."}, {"for": ["H₂"], "about": "Plane-wave PAW DFT, with waves that fade out about a cutoff of 510 eV and end at 561, the one k-point (¼, ¼, ¼) and 0.01 eV of Gaussian smearing. A learned potential proposed each route, and r²SCAN and HSE06 each relaxed its ends and its elastic band, unless a member's note says otherwise. The other hybrids are single points on HSE06's path, and the other functionals on r²SCAN's. Each member has its own lowest route, so the partner atoms can differ, as well as what the series changes. A route has a start and an end. Each is this route's own local minimum, with the reactants or the products side by side, and their lowest form can lie well under it. A site alone was relaxed once from the clean stack's structure, with no search for lower forms. In this stack r²SCAN has rVV10 and HSE06 has D3(BJ), and the others have no dispersion. Against 10 measured activation energies of H₂'s reaction with dangling bonds and of the H's loss, with zero-point terms, HSE06 was 0.35 eV off on average (16% of their size). That missed our marks, but beat predicting no change between like cases. The others' mean misses were: HISS 0.36 eV (17%), r²SCAN 0.39 eV (18%). At the Si and Ge of a channel, its barriers counted from H₂ in the gas were on average 0.33 eV too low (21%), and its energies to free an H atom 0.48 eV too high (18%). Some of the measured barriers count from H₂ dissolved in the oxide, which could move that first error by 0.1 eV (6%) either way. Those are all in Si, SiGe, SiC or SiO₂, and no other material's, passivant's or step's energy was checked."}], "members": [{"member": "H that leaves", "note": "The step is H in the O vacancy → the vacancy + H on a nearby anion, in a cell of charge +1.", "HSE06": 2.62, "HISS": 2.88, "r²SCAN": 2.57}, {"member": "H₂", "note": "The step is the O vacancy + H₂ → 2 H on its cations.", "HSE06": 0.48, "HISS": 0.47, "r²SCAN": 0.52, "RPBE": 0.55}], "agreement": {"margin": 0.05, "all methods": {"on_each_member's_sign": {"agree": 2, "disagree": 0}, "on_each_pair's_order": {"agree": 1, "disagree": 0}}, "HISS against HSE06": {"on_each_member's_sign": {"agree": 2, "disagree": 0}, "on_each_pair's_order": {"agree": 1, "disagree": 0}, "mean_difference": 0.125, "mean_absolute_difference_as_percent_of_the_mean_size": 8.7, "mean_absolute_difference_in_changes_between_members_as_percent_of_their_mean_size": 12.6}, "r²SCAN against HSE06": {"on_each_member's_sign": {"agree": 2, "disagree": 0}, "on_each_pair's_order": {"agree": 1, "disagree": 0}, "mean_difference": -0.005, "mean_absolute_difference_as_percent_of_the_mean_size": 2.9, "mean_absolute_difference_in_changes_between_members_as_percent_of_their_mean_size": 4.2}}}, {"quantity": "the reverse barrier, in eV", "methods_and_checks": [{"for": ["H that leaves"], "about": "Plane-wave PAW DFT, with waves that fade out about a cutoff of 510 eV and end at 561, the one k-point (¼, ¼, ¼) and 0.01 eV of Gaussian smearing. A learned potential proposed each route, and r²SCAN and HSE06 each relaxed its ends and its elastic band, unless a member's note says otherwise. The other hybrids are single points on HSE06's path, and the other functionals on r²SCAN's. Each member has its own lowest route, so the partner atoms can differ, as well as what the series changes. A route has a start and an end. Each is this route's own local minimum, with the reactants or the products side by side, and their lowest form can lie well under it. In this stack r²SCAN has rVV10 and HSE06 has D3(BJ), and the others have no dispersion. Against 10 measured activation energies of H₂'s reaction with dangling bonds and of the H's loss, with zero-point terms, HSE06 was 0.35 eV off on average (16% of their size). That missed our marks, but beat predicting no change between like cases. The others' mean misses were: HISS 0.36 eV (17%), r²SCAN 0.39 eV (18%). At the Si and Ge of a channel, its barriers counted from H₂ in the gas were on average 0.33 eV too low (21%), and its energies to free an H atom 0.48 eV too high (18%). Some of the measured barriers count from H₂ dissolved in the oxide, which could move that first error by 0.1 eV (6%) either way. Those are all in Si, SiGe, SiC or SiO₂, and no other material's, passivant's or step's energy was checked."}, {"for": ["H₂"], "about": "Plane-wave PAW DFT, with waves that fade out about a cutoff of 510 eV and end at 561, the one k-point (¼, ¼, ¼) and 0.01 eV of Gaussian smearing. A learned potential proposed each route, and r²SCAN and HSE06 each relaxed its ends and its elastic band, unless a member's note says otherwise. The other hybrids are single points on HSE06's path, and the other functionals on r²SCAN's. Each member has its own lowest route, so the partner atoms can differ, as well as what the series changes. A route has a start and an end. Each is this route's own local minimum, with the reactants or the products side by side, and their lowest form can lie well under it. A site alone was relaxed once from the clean stack's structure, with no search for lower forms. In this stack r²SCAN has rVV10 and HSE06 has D3(BJ), and the others have no dispersion. Against 10 measured activation energies of H₂'s reaction with dangling bonds and of the H's loss, with zero-point terms, HSE06 was 0.35 eV off on average (16% of their size). That missed our marks, but beat predicting no change between like cases. The others' mean misses were: HISS 0.36 eV (17%), r²SCAN 0.39 eV (18%). At the Si and Ge of a channel, its barriers counted from H₂ in the gas were on average 0.33 eV too low (21%), and its energies to free an H atom 0.48 eV too high (18%). Some of the measured barriers count from H₂ dissolved in the oxide, which could move that first error by 0.1 eV (6%) either way. Those are all in Si, SiGe, SiC or SiO₂, and no other material's, passivant's or step's energy was checked."}], "members": [{"member": "H that leaves", "note": "The step is H in the O vacancy → the vacancy + H on a nearby anion, in a cell of charge +1.", "HSE06": 0.29, "HISS": 0.35, "r²SCAN": 0.2}, {"member": "H₂", "note": "The step is the O vacancy + H₂ → 2 H on its cations.", "HSE06": 2.01, "HISS": 2.19, "r²SCAN": 2.04, "RPBE": 1.82}], "agreement": {"margin": 0.05, "all methods": {"on_each_member's_sign": {"agree": 2, "disagree": 0}, "on_each_pair's_order": {"agree": 1, "disagree": 0}}, "HISS against HSE06": {"on_each_member's_sign": {"agree": 2, "disagree": 0}, "on_each_pair's_order": {"agree": 1, "disagree": 0}, "mean_difference": 0.12, "mean_absolute_difference_as_percent_of_the_mean_size": 10.4, "mean_absolute_difference_in_changes_between_members_as_percent_of_their_mean_size": 7.0}, "r²SCAN against HSE06": {"on_each_member's_sign": {"agree": 2, "disagree": 0}, "on_each_pair's_order": {"agree": 1, "disagree": 0}, "mean_difference": -0.03, "mean_absolute_difference_as_percent_of_the_mean_size": 5.2, "mean_absolute_difference_in_changes_between_members_as_percent_of_their_mean_size": 7.0}}}, {"quantity": "the reaction energy, in eV", "methods_and_checks": [{"for": ["H that leaves"], "about": "Plane-wave PAW DFT, with waves that fade out about a cutoff of 510 eV and end at 561, the one k-point (¼, ¼, ¼) and 0.01 eV of Gaussian smearing. A learned potential proposed each route, and r²SCAN and HSE06 each relaxed its ends and its elastic band, unless a member's note says otherwise. The other hybrids are single points on HSE06's path, and the other functionals on r²SCAN's. Each member has its own lowest route, so the partner atoms can differ, as well as what the series changes. A route has a start and an end. Each is this route's own local minimum, with the reactants or the products side by side, and their lowest form can lie well under it. In this stack r²SCAN has rVV10 and HSE06 has D3(BJ), and the others have no dispersion. Against 10 measured activation energies of H₂'s reaction with dangling bonds and of the H's loss, with zero-point terms, HSE06 was 0.35 eV off on average (16% of their size). That missed our marks, but beat predicting no change between like cases. The others' mean misses were: HISS 0.36 eV (17%), r²SCAN 0.39 eV (18%). At the Si and Ge of a channel, its barriers counted from H₂ in the gas were on average 0.33 eV too low (21%), and its energies to free an H atom 0.48 eV too high (18%). Some of the measured barriers count from H₂ dissolved in the oxide, which could move that first error by 0.1 eV (6%) either way. Those are all in Si, SiGe, SiC or SiO₂, and no other material's, passivant's or step's energy was checked."}, {"for": ["H₂"], "about": "Plane-wave PAW DFT, with waves that fade out about a cutoff of 510 eV and end at 561, the one k-point (¼, ¼, ¼) and 0.01 eV of Gaussian smearing. A learned potential proposed each route, and r²SCAN and HSE06 each relaxed its ends and its elastic band, unless a member's note says otherwise. The other hybrids are single points on HSE06's path, and the other functionals on r²SCAN's. Each member has its own lowest route, so the partner atoms can differ, as well as what the series changes. A route has a start and an end. Each is this route's own local minimum, with the reactants or the products side by side, and their lowest form can lie well under it. A site alone was relaxed once from the clean stack's structure, with no search for lower forms. In this stack r²SCAN has rVV10 and HSE06 has D3(BJ), and the others have no dispersion. Against 10 measured activation energies of H₂'s reaction with dangling bonds and of the H's loss, with zero-point terms, HSE06 was 0.35 eV off on average (16% of their size). That missed our marks, but beat predicting no change between like cases. The others' mean misses were: HISS 0.36 eV (17%), r²SCAN 0.39 eV (18%). At the Si and Ge of a channel, its barriers counted from H₂ in the gas were on average 0.33 eV too low (21%), and its energies to free an H atom 0.48 eV too high (18%). Some of the measured barriers count from H₂ dissolved in the oxide, which could move that first error by 0.1 eV (6%) either way. Those are all in Si, SiGe, SiC or SiO₂, and no other material's, passivant's or step's energy was checked."}], "members": [{"member": "H that leaves", "note": "The step is H in the O vacancy → the vacancy + H on a nearby anion, in a cell of charge +1.", "HSE06": 2.34, "HISS": 2.53, "r²SCAN": 2.37}, {"member": "H₂", "note": "The step is the O vacancy + H₂ → 2 H on its cations.", "HSE06": -1.52, "HISS": -1.72, "r²SCAN": -1.52, "RPBE": -1.28}], "agreement": {"margin": 0.05, "all methods": {"on_each_member's_sign": {"agree": 2, "disagree": 0}, "on_each_pair's_order": {"agree": 1, "disagree": 0}}, "HISS against HSE06": {"on_each_member's_sign": {"agree": 2, "disagree": 0}, "on_each_pair's_order": {"agree": 1, "disagree": 0}, "mean_difference": -0.005, "mean_absolute_difference_as_percent_of_the_mean_size": 10.1, "mean_absolute_difference_in_changes_between_members_as_percent_of_their_mean_size": 10.1}, "r²SCAN against HSE06": {"on_each_member's_sign": {"agree": 2, "disagree": 0}, "on_each_pair's_order": {"agree": 1, "disagree": 0}, "mean_difference": 0.015, "mean_absolute_difference_as_percent_of_the_mean_size": 0.8, "mean_absolute_difference_in_changes_between_members_as_percent_of_their_mean_size": 0.8}}}]}